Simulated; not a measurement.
{"formula": "Fe3Si", "space_group": "Fm-3m", "property": "the elastic constants, and the bulk, shear and Young's moduli", "method": {"name": "small strains, starting from the crystal as relaxed in BEEF-vdW", "program": "VASP 6.6.1", "run_in": "BEEF-vdW", "as_run": ["VASP strained the relaxed crystal, in BEEF-vdW."], "in_general": "The cell is strained slightly along each independent direction, its atoms are relaxed, and the elastic constants are read from the stresses, in the ground state's own method and magnetic order. The moduli are Hill's means for a dense polycrystal at 0 K. They say how a perfect crystal gives at first, and nothing of when it yields or breaks. Our DFT code, VASP or ABINIT gives the forces and stresses, and our own scripts fit the constants to them. Outside our DFT code they also relax the atoms, and they correct VASP's stress for its cutoff."}, "notes": ["VASP strained the relaxed crystal, in BEEF-vdW."], "caution": "Some of these results are doubtful; see the notes after them.", "values": {"bulk_modulus_in_GPa": 203, "shear_modulus_in_GPa": 84, "Young's_modulus_in_GPa": 222}, "structure": {"cell": {"a": 5.623}, "sites": [["Fe", "4a", 0, 0, 0], ["Fe", "8c", 0.25, 0.25, 0.25], ["Si", "4b", 0.5, 0.5, 0.5]], "relaxed_in": "BEEF-vdW", "starting_structure": "a measured one from the Crystallography Open Database"}, "notes_on_the_results": {"notes": ["Elastic constants in GPa (atoms relaxed under strains of about 2%): C₁₁ = 254, C₁₂ = 178, C₄₄ = 143.", "A polycrystal, by Hill's mean: bulk modulus 203 GPa, shear modulus 84.4 GPa, Young's modulus 222 GPa, Poisson's ratio 0.32. The crystal is so anisotropic that the mean is only a rough guide, since Reuss's and Voigt's bounds put the shear modulus between 67.9 and 101 GPa."]}, "run_times": {"this_calculation": ["The learned potential PET-OMat, finite-difference Hessian to precondition DFT's relaxation, 3 runs (4 atoms): 2 to 14 s each on 4 vCPUs (AMD EPYC), summing to 29 s.", "VASP, BEEF-vdW relaxation in a fixed cell for the elastic constants, 3 runs (4 atoms, 19×19×19 k-mesh, spin-polarised): from 1.9 min (1 step) to 26 min (3 steps) on 16 vCPUs (AMD EPYC), summing to 48 min.", "Together these used 13 vCPU-hours."]}}